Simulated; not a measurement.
{"formula": "Sr5Ca2Sn3N2", "space_group": "Cmmm", "property": "relaxed structure and formation energy", "method": {"name": "r²SCAN", "program": "dft", "known_error": "On alloys and other crystals with few anions or none in our tests, it missed measured formation enthalpies by 0.05 eV per atom and volumes by 1.5% on average. Its competing phases and elements may have used any of our builds. Put on one zero, their energies agreed within 0.13 meV per atom in nine of ten, but about one magnetic run in fifty ended in another state."}, "notes": ["A learned potential took the relaxation's first steps, and DFT finished it. No distortion of lower symmetry was looked for, except any that an order of spins or orbitals brings, so the crystal may be unstable against one.", "The values with spin–orbit coupling rest on a further run, with no atom moved. All the others leave it out.", "The hull is built from a list of measured and predicted phases of these elements, in the same method. Most of those were relaxed by a learned potential and then loosely by DFT, which in a few left the potential's cell as it was.", "The states at the Fermi level are averaged over about 0.1 eV.", "A label such as Sr1 counts that element's sites, in the structure's order.", "The formation energy is relative to fcc Sr (ferromagnetic in r²SCAN, unlike the real metal; the moments lower that metal by about 8 meV per Sr atom), fcc Ca, grey Sn and N₂ molecules."], "values": {"formation_energy_eV_per_atom": -0.825, "energy_above_hull_meV_per_atom": 27, "cohesive_energy_eV_per_atom": 3.53, "band_gap_eV": 0.0, "states_at_fermi_level_per_eV_per_atom": 0.15, "unenhanced_sommerfeld_coefficient_mJ_per_K2_per_mol_of_atoms": 0.34, "density_g_per_cm3": 4.49, "volume_Å3_per_atom": 27.82, "magnetic_order": "none", "formation_energy_with_spin_orbit_eV_per_atom": -0.826, "band_gap_with_spin_orbit_eV": 0.0, "states_at_fermi_level_with_spin_orbit_per_eV_per_atom": 0.15, "dimensions_of_bonding": 3, "is_polar": false, "nearest_neighbours_Å": {"Sr–N": 2.45, "Ca–N": 2.52, "Sn–Sn": 3.27, "Ca–Sn": 3.51}, "neighbours": {"Sr1 and Sr3": "2 N at 2.58 to 2.66 Å (174 to 180° apart), 4 Ca at 3.46 to 3.60 Å, 4 Sn at 3.56 to 3.85 Å and 4 Sr at 3.61 to 3.65 Å", "Sr2": "1 N at 2.45 Å and 6 Sn (2 at 3.44 and 4 at 3.61 Å)", "Ca": "2 N at 2.52 Å (168° apart), 8 Sr (2 at 3.46, 4 at 3.60 and 2 at 3.70 Å) and 4 Sn (2 at 3.51 and 2 at 4.00 Å)", "Sn1": "4 Ca at 3.51 Å and 8 Sr (4 at 3.56 and 4 at 3.60 Å) [cuboctahedron]", "Sn2": "2 Sn at 3.27 Å, 8 Sr (2 at 3.44, 4 at 3.61 and 2 at 3.85 Å) and 2 Ca at 4.00 Å", "N": "4 Sr (1 at 2.45, 2 at 2.58 and 1 at 2.66 Å) and 2 Ca at 2.52 Å [NSr₄Ca₂ octahedron, angles 84 to 96°]"}, "lowest_mixture_of_other_formulas": [{"formula": "Sr7Sn3N2", "space_group": "Pmna", "share_of_atoms": 0.714, "formation_energy_eV_per_atom": -0.811, "structure_is_from": "OQMD"}, {"formula": "Ca7Sn3N2", "space_group": "Cmmm", "share_of_atoms": 0.286, "formation_energy_eV_per_atom": -0.953, "structure_is_from": "Alexandria"}], "energy_above_that_mixture_meV_per_atom": 27}, "structure": {"cell": {"a": 5.156, "b": 25.812, "c": 5.016}, "sites": [["Sr", "2a", 0, 0, 0], ["Sr", "4i", 0, 0.1978, 0], ["Sr", "4i", 0, 0.4021, 0], ["Ca", "4j", 0, 0.0925, 0.5], ["Sn", "2c", 0.5, 0, 0.5], ["Sn", "4j", 0, 0.2889, 0.5], ["N", "4i", 0, 0.1029, 0]], "relaxed_in": "r²SCAN", "before_relaxation": {"source": "a calculated one from the Open Quantum Materials Database", "space_group": "Cmmm", "cell": {"a": 5.175, "b": 25.747, "c": 5.029}, "sites": [["Sr", "2a", 0, 0, 0], ["Sr", "4i", 0, 0.1988, 0], ["Sr", "4i", 0, 0.4015, 0], ["Ca", "4j", 0, 0.0941, 0.5], ["Sn", "2c", 0.5, 0, 0.5], ["Sn", "4j", 0, 0.2901, 0.5], ["N", "4i", 0, 0.1035, 0]]}}, "notes_on_the_results": {"notes": ["Another structure of this formula, one from OQMD in space group Cmmm too but with its atoms arranged differently, lies 22 meV per atom below the crystal. That structure has a formation energy of −0.847 eV per atom and 27.6 Å³ per atom, and is listed with 12 atoms in its primitive cell. On its own mesh of k-points, that structure's gap is zero in r²SCAN.", "No moments survive from a start with parallel spins.", "Its electrons could fill whole bands, but these overlap the next by at least 0.71 eV."]}, "run_times": {"relaxation_and_ground_state": ["The learned potential PET-MAD, first guess at the structure, which DFT may not use (12 atoms): 9 s on 4 vCPUs (AMD EPYC).", "r²SCAN single point, 3 runs (12 atoms): from 13 s (30 k-points, spin-polarised) to 37 s (100 k-points, spin-polarised, light settings) on 4 vCPUs, summing to 73 s.", "r²SCAN single point (12 atoms, 288 k-points): 19 s on 16 vCPUs (Intel Xeon).", "r²SCAN relaxation (12 atoms, 120 k-points, 5 steps): 10 s on 16 vCPUs (AMD EPYC).", "r²SCAN single point with band energies, 2 runs (12 atoms, 128 k-points): 23 s (bands at 402 k-points) and 24 s (bands at 125 k-points) on 16 vCPUs (Intel Xeon).", "r²SCAN single point with band energies, 2 runs (12 atoms, 128 k-points): 15 s (bands at 21 k-points) and 43 s (bands at 10 k-points) on 4 vCPUs.", "r²SCAN single point with density of states (12 atoms, 60 k-points, 480-point k-mesh for the density of states): 24 s on 16 vCPUs (Intel Xeon).", "r²SCAN+SOC single point with density of states (12 atoms, 60 k-points, 480-point k-mesh for the density of states): 38 s on 16 vCPUs (Intel Xeon).", "Together these used 46 vCPU-minutes."]}}